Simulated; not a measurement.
{"formula": "Rh3Be5", "space_group": "Cmmm", "property": "electric field gradients and quadrupole couplings", "method": {"name": "r²SCAN", "program": "dft", "known_error": "In our tests on 74 crystals, 83 quadrupole couplings of various elements lay typically 10% from the measured ones, and within 25% four times in five, though small ones can be far off."}, "notes": ["The gradients are for atoms at rest. Vzz is the tensor's principal value of largest size. A coupling is the size of eQVzz/h, for the isotope's tabulated quadrupole moment Q (Stone, IAEA, INDC(NDS)-0833, 2021). A site's number counts its element's sites in the structure's order."], "caution": "Some of these results are doubtful; see the notes after them.", "values": {"sites": {"Rh1": {"Vzz_1e21_V_per_m2": 9.18, "asymmetry": 0.51}, "Rh2": {"Vzz_1e21_V_per_m2": 0.79, "asymmetry": 0.3}, "Be1": {"Vzz_1e21_V_per_m2": 0.33, "asymmetry": 0.58, "Vzz_axis": "along a", "isotope": "9Be", "quadrupole_coupling_size_MHz": 0.426, "highest_NQR_line_MHz": 0.225}, "Be2": {"Vzz_1e21_V_per_m2": 0.24, "asymmetry": 0.09, "Vzz_axis": "towards a neighbouring Be", "isotope": "9Be", "quadrupole_coupling_size_MHz": 0.304, "highest_NQR_line_MHz": 0.152}, "Be3": {"Vzz_1e21_V_per_m2": 0.15, "asymmetry": 0.12, "Vzz_axis": "along c", "isotope": "9Be", "quadrupole_coupling_size_MHz": 0.194, "highest_NQR_line_MHz": 0.097}}}, "structure": {"cell": {"a": 5.642, "b": 7.391, "c": 3.829}, "sites": [["Rh", "2a", 0, 0, 0], ["Rh", "4j", 0, 0.2802, 0.5], ["Be", "2b", 0.5, 0, 0], ["Be", "4e", 0.25, 0.25, 0], ["Be", "4h", 0.2149, 0, 0.5]], "relaxed_in": "r²SCAN", "starting_structure": "a calculated one from the Alexandria database"}, "ground_state": {"method": "r²SCAN", "program": "dft", "energy_above_hull_meV_per_atom": 0, "magnetic_order": "none"}, "notes_on_the_results": {"notes": ["At Rh1 and Rh2, a coarser mesh of k-points may change the gradient by up to a quarter, or by 0.04 × 10²¹ V/m² where it is small."]}, "run_times": {"this_property": ["r²SCAN single point with electric field gradients, 2 runs (8 atoms): 12 s (2,304 k-points) and 21 s (4,950 k-points) on 16 vCPUs (Intel Xeon)."]}}